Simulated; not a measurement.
{"formula": "K2Cd(SeO3)2", "space_group": "R-3m", "property": "electronic permittivity and Born charges", "method": {"name": "HSE06 perturbation theory, with the ions held, on the structure from r²SCAN", "program": "dft", "known_error": "In our tests of HSE06 on 19 crystals without moments, the electronic permittivity was typically 2% from the measured one, and at worst 35% too low."}, "notes": ["The indices and the reflectance, at normal incidence, hold well below the gap and above the vibrations, and the polarisability is by Clausius and Mossotti's relation. A single permittivity is a mean over directions, and the single index and the reflectance follow from the mean electronic permittivity. The principal indices are listed lowest first, and the birefringence is their spread.", "Tensors have x along a and y in the plane of a and b, and a Born tensor is that of the atom at its site's listed position, with a row for each direction of the field.", "The structure's stability wasn't tested in HSE06.", "The remaining notes are on the crystal's structure and ground state.", "The gap in r²SCAN is typically 20 to 30% too narrow, by our tests."], "structure": {"cell": {"a": 5.699, "c": 18.914}, "sites": [["K", "6c", 0, 0, 0.196], ["Cd", "3a", 0, 0, 0], ["Se", "6c", 0, 0, 0.3762], ["O", "18h", 0.1561, 0.8439, 0.5861]], "relaxed_in": "r²SCAN", "starting_structure": "a measured one from the Crystallography Open Database"}, "values": {"electronic_permittivity": 2.91, "refractive_index": 1.71, "principal_refractive_indices": [1.592, 1.762, 1.762], "birefringence": 0.171, "reflectance_below_the_gap": 0.068, "electronic_polarisability_Å3_per_formula_unit": 16.5, "electronic_permittivity_tensor": [[3.11, 0, 0], [0, 3.11, 0], [0, 0, 2.53]], "born_charges_e": [{"site": "K", "mean": 1.28, "tensor": [[1.23, 0, 0], [0, 1.23, 0], [0, 0, 1.39]]}, {"site": "Cd", "mean": 2.54, "tensor": [[2.87, 0, 0], [0, 2.87, 0], [0, 0, 1.87]]}, {"site": "Se", "mean": 2.32, "tensor": [[2.94, 0, 0], [0, 2.94, 0], [0, 0, 1.07]]}, {"site": "O", "mean": -1.62, "tensor": [[-2.26, 0.69, 0.46], [0.69, -1.47, -0.27], [0.03, -0.02, -1.13]]}]}, "ground_state": {"method": "r²SCAN", "program": "dft", "energy_above_hull_meV_per_atom": 0, "magnetic_order": "none"}, "run_times": {"this_property": ["HSE06 single point (11 atoms, 16 k-points): 8 s on 16 vCPUs (Intel Xeon).", "HSE06 DFPT permittivity and Born charges with their ground state (11 atoms, 16 k-points, further k-points of its own for the field's response): 40 s on 16 vCPUs (Intel Xeon).", "Together these used 13 vCPU-minutes."]}}